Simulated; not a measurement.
{"formula": "BaSrAuGe2Si", "space_group": "Fmmm", "property": "relaxed structure and formation energy", "method": {"name": "r²SCAN", "program": "dft", "known_error": "On alloys and other crystals with few anions or none in our tests, it missed measured formation enthalpies by 0.05 eV per atom and volumes by 1.5% on average. Its competing phases and elements may have used any of our builds. Put on one zero, their energies agreed within 0.13 meV per atom in nine of ten, but about one magnetic run in fifty ended in another state."}, "notes": ["A learned potential took the relaxation's first steps, and DFT finished it. No distortion of lower symmetry was looked for, except any that an order of spins or orbitals brings, so the crystal may be unstable against one.", "The values with spin–orbit coupling rest on a further run, with no atom moved. All the others leave it out.", "The hull is built from a list of measured and predicted phases of these elements, in the same method. Most of those were relaxed by a learned potential and then loosely by DFT, which in a few left the potential's cell as it was.", "In our tests the cohesive energies of 22 transition metals missed by 0.4 eV per atom on average, and a compound carries its elements' errors in proportion.", "The states at the Fermi level are averaged over about 0.1 eV.", "Our list of phases has no other structure of this formula, so none was compared."], "structure": {"cell": {"a": 8.616, "b": 9.656, "c": 14.977}, "sites": [["Ba", "8f", 0.25, 0.25, 0.25], ["Sr", "8h", 0, 0.2483, 0], ["Au", "8i", 0, 0, 0.3295], ["Ge", "16n", 0.2454, 0, 0.0823], ["Si", "8i", 0, 0, 0.1631]], "relaxed_in": "r²SCAN", "before_relaxation": {"source": "a calculated one from the Open Quantum Materials Database", "space_group": "Fmmm", "cell": {"a": 8.715, "b": 9.651, "c": 15.106}, "sites": [["Ba", "8f", 0.25, 0.25, 0.25], ["Sr", "8h", 0, 0.2472, 0], ["Au", "8i", 0, 0, 0.3315], ["Ge", "16n", 0.2443, 0, 0.0824], ["Si", "8i", 0, 0, 0.1639]]}}, "values": {"formation_energy_eV_per_atom": -0.685, "energy_above_hull_meV_per_atom": 31, "cohesive_energy_eV_per_atom": 3.97, "band_gap_eV": 0.0, "states_at_fermi_level_per_eV_per_atom": 0.16, "unenhanced_sommerfeld_coefficient_mJ_per_K2_per_mol_of_atoms": 0.37, "density_g_per_cm3": 6.35, "volume_Å3_per_atom": 25.96, "magnetic_order": "none", "formation_energy_with_spin_orbit_eV_per_atom": -0.694, "band_gap_with_spin_orbit_eV": 0.0, "states_at_fermi_level_with_spin_orbit_per_eV_per_atom": 0.16, "dimensions_of_bonding": 3, "is_polar": false, "nearest_neighbours_Å": {"Ge–Si": 2.44, "Au–Si": 2.49, "Sr–Si": 3.42, "Ba–Au": 3.45}, "neighbours": {"Ba": "4 Au at 3.45 Å, 4 Ge at 3.48 Å and 4 Si at 3.49 Å", "Sr": "2 Si at 3.42 Å, 8 Ge (4 at 3.43 and 4 at 3.50 Å) and 2 Au at 3.53 Å", "Au": "1 Si at 2.49 Å, 2 Ge at 2.56 Å, 4 Ba at 3.45 Å and 2 Sr at 3.53 Å", "Ge": "1 Si at 2.44 Å, 1 Ge at 2.46 Å, 1 Au at 2.56 Å, 4 Sr (2 at 3.43 and 2 at 3.50 Å) and 2 Ba at 3.48 Å", "Si": "2 Ge at 2.44 Å, 1 Au at 2.49 Å, 2 Sr at 3.42 Å and 4 Ba at 3.49 Å"}, "lowest_mixture_of_other_formulas": [{"formula": "Ba2AuGe3", "space_group": "Fmmm", "share_of_atoms": 0.5, "formation_energy_eV_per_atom": -0.731, "structure_is_from": "OQMD"}, {"formula": "Sr2AuSi3", "space_group": "Fmmm", "share_of_atoms": 0.333, "formation_energy_eV_per_atom": -0.692, "structure_is_from": "OQMD"}, {"formula": "Sr2AuGe3", "space_group": "Fmmm", "share_of_atoms": 0.167, "formation_energy_eV_per_atom": -0.722, "structure_is_from": "OQMD"}], "energy_above_that_mixture_meV_per_atom": 31}, "notes_on_the_results": {"notes": ["The formation energy is relative to bcc Ba, fcc Sr (ferromagnetic in r²SCAN, unlike the real metal; the moments lower that metal by about 8 meV per Sr atom), fcc Au, diamond Ge and diamond Si.", "No moments survive from a start with parallel spins.", "It has no gap, as the valence and conduction bands overlap, by at least 0.57 eV.", "With spin–orbit coupling it has no gap, as the valence and conduction bands overlap by at least 0.52 eV. Without it there is none, as they overlap by at least 0.57 eV. The two overlaps come from different k-points, so a change in them needn't all be the coupling's."]}, "run_times": {"relaxation_and_ground_state": ["The learned potential PET-MAD, first guess at the structure, which DFT may not use (12 atoms): 12 s on 4 vCPUs (Intel Xeon).", "r²SCAN single point, 2 runs (12 atoms): 16 s (128 k-points, light settings) and 24 s (32 k-points, spin-polarised) on 4 vCPUs (Intel Xeon).", "r²SCAN single point, 2 runs (12 atoms): 8 s (288 k-points) and 20 s (128 k-points, spin-polarised, light settings) on 16 vCPUs.", "r²SCAN relaxation (12 atoms, 147 k-points, 6 steps): 11 s on 16 vCPUs (AMD EPYC).", "r²SCAN single point with band energies, 2 runs (12 atoms, 144 k-points): 20 s (bands at 137 k-points) and 25 s (bands at 418 k-points) on 16 vCPUs.", "r²SCAN single point with band energies (12 atoms, 144 k-points, bands at 16 k-points): 46 s on 4 vCPUs (Intel Xeon).", "r²SCAN single point with density of states (12 atoms, 75 k-points, 600-point k-mesh for the density of states): 23 s on 16 vCPUs (Intel Xeon).", "r²SCAN+SOC single point with density of states (12 atoms, 75 k-points, 600-point k-mesh for the density of states): 41 s on 16 vCPUs (Intel Xeon).", "r²SCAN+SOC single point with band energies (12 atoms, 75 k-points, bands at 13 k-points): 16 s on 16 vCPUs (AMD EPYC).", "Together these used 50 vCPU-minutes."]}}